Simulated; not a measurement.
{"material": "A free film of tetragonal (P4₂/nmc) HfO2 with (110) faces, 6 layers of cations thick, at its crystal's own lattice, with 1 × (H2O taken up) on each face of the cell", "series": ["A free film of tetragonal (P4₂/nmc) HfO2 with (110) faces, 6 layers of cations thick, at its crystal's own lattice, with both faces ended alike. What changes is the ending.", "A free film of HfO2 with faces that come from the fluorite cube's {100}, 6 layers of cations thick, at its crystal's own lattice, with 1 × (H2O taken up) on each face of the cell. What changes is the phase and its face.", "A free film of a compound in the phase tetragonal (P4₂/nmc) with (110) faces, 6 layers of cations thick, at its crystal's own lattice, with 1 × (H2O taken up) on each face of the cell. What changes is the compound.", "A free film of tetragonal (P4₂/nmc) HfO2 with (110) faces, 6 layers of cations thick, at its crystal's own lattice, with n × (H2O taken up) on each face of the cell. What changes is the number n."], "method": "Plane-wave PAW DFT in VASP 6.6.1, with static nuclei and a 600 eV cutoff, on a neutral periodic film of Hf12O26H4 with 14 Å of vacuum and a dipole correction. It was cut from the crystal's r²SCAN+rVV10 structure (indexed on a cell of 3.565, 3.565 and 5.157 Å at 90.0°, 90.0° and 90.0°), with a face of 5.042 × 5.157 Å at 90.0°. Energies are on a 2×2 k-mesh that is shifted off Γ. Levels are on a 2×2 one with Γ, which can miss a band's edge, and so are HSE06's energies, as differences from r²SCAN+rVV10's. One-shot HSE06 is HSE06's energy and levels on r²SCAN+rVV10's orbitals, without self-consistency. There is no vibrational energy, substrate or electrode. The learned potential PET-MAD, with an electrostatic term of ours, relaxed 545 arrangements of a face on 1 cut of the crystal, with the inside held, and then 64 whole films. It also relaxed 10 starts made from the forms that like films take at another thickness or strain, in a smaller cell or in a like compound, or with one of its own faces on both sides. With steps from PET-MAD, r²SCAN+rVV10 relaxed 5 structures, and this is the lowest that keeps the phase. The others ended +0.05, +0.07, -1.26 and -2.42 eV from it. No larger cell was searched, and no other phase unless this film or a like one fell into it. Every atom was free, with no symmetry. The other functionals' values are single points on that structure and on its crystal's. By our own marks, a film keeps its phase if at most a twentieth of its middle layers' bonds break, as few are new, and as vectors they lie within 0.3 Å of the crystal's on average, and keep 40% of the differences between their lengths. A bond that moves by over 1.2 Å counts as broken.", "known_errors": ["r²SCAN+rVV10's adsorption energies of water, with no vibrations, against 10 heats measured on oxides' powders: 39% off on average (our mark is 25%), and 10 are too large in size; the changes between them are 59% off (mark 50%), and 26 of 33 go the right way. This missed our marks.", "r²SCAN+rVV10's adsorption energies of water and ammonia, with no vibrations, against 6 from thermal desorption off single faces of TiO2 and MgO: 24% off on average (our mark is 25%), and 5 are too large in size; the changes between them are 40% off (mark 50%), and 6 of 6 go the right way. This met our marks.", "r²SCAN+rVV10's surface energies with water, against 7 measured on powders: 62% off on average (our mark is 25%), and 0 are too large in size; the changes between them are 92% off (mark 50%), and 13 of 17 go the right way. This missed our marks.", "The crystals' ionisation energies in HSE06, one-shot or self-consistent, against 9 from photoemission on oxides and GaN: 7% off on average (our mark is 10%), and 3 are too large in size; the changes between them are 71% off (mark 50%), and 24 of 27 go the right way. This missed our marks.", "A search with twice the effort, from another seed, found a lower form, by over 0.02 J/m², in 3 of 34 films with an ending or moved ions that keep their phase. The largest gain was 0.09 J/m², or 8% of their mean surface energy.", "The records give the forms so found, but a film with no such start may have missed as much.", "With hydrogen on the faces, the levels depend on which of several nearly tied arrangements is lowest. In 33 of our first 94 watered films with several forms, those within 0.1 eV of each other differed by over 0.5 eV in the vacuum's step, and by up to 1.9 eV, or 30% of an ionisation energy.", "In PBEsol, Quantum ESPRESSO's energies for each area differ from VASP's by 1.1% on average, in 82 of our bare films.", "On average over the 348 of our bare HfO2 films that had both, one-shot HSE06 differs from self-consistent HSE06 by 0.3% in the energy for each area, +0.05 eV (+0.6%) in the ionisation energy and +0.13 eV (+2.5%) in the gap.", "Another code, our DFT code, with its own PAW files, puts the polar, antipolar and tetragonal crystals' r²SCAN+rVV10 energies over the monoclinic's within 2.1 meV per cation of VASP's, and within 3.5%."], "doubts": ["Some of these results are doubtful; see the notes after them."], "thickness_at_the_crystal's_density_nm": 1.51, "r²SCAN+rVV10_phase": "Of the 48 bonds that its middle has as cut, it has broken 0, and it has made 0 new. As vectors they lie 0.15 Å from the crystal's, and have 89% of the differences between their lengths. The coordination there is 6.6. So it keeps its phase. It is only metastable, as another film that was found lies 2.42 eV a cell (201 meV per cation) lower in r²SCAN+rVV10, at the same lattice. Of the 48 bonds that that one's middle has as cut, it has broken 6, and it has made 0 new. As vectors they lie 0.79 Å from the crystal's, and have -45% of the differences between their lengths. The coordination there is 6.7. So it has left its phase, as it was cut. Of the compound's crystals that we calculated, each turned and strained to fit, the nearest to its middle is monoclinic (P2₁/c), with the atoms a root-mean-square 0.13 Å off, and the next is non-polar orthorhombic (Pbcn), at 0.36 Å.", "energies": {"about": "The film's energy over that of its crystal and the gases, for the area of its two faces, so it's their mean. The cell takes up 2 H2O, as free molecules at 0 K.", "surface_energy_J_per_m2": {"r²SCAN+rVV10": 0.947, "r²SCAN": 0.779, "PBEsol": 0.72, "LDA": 0.71, "one-shot HSE06": 0.767, "HSE06": 0.763, "spread_as_percent_of_the_main_value": 25}, "the_compound's_usual_phase": "monoclinic (P2₁/c)", "the_film's_energy_over_that_phase's_crystal_and_the_gases_meV_per_cation": {"r²SCAN+rVV10": 383.9, "r²SCAN": 358.2, "PBEsol": 329.5, "LDA": 306.6, "one-shot HSE06": 362.9, "HSE06": 361.1}, "its_own_crystal's_part_of_that_meV_per_cation": {"r²SCAN+rVV10": 127.8, "r²SCAN": 147.5, "PBEsol": 134.8, "LDA": 114.6, "one-shot HSE06": 155.5, "HSE06": 154.7}, "coverage": "3.85 × (H2O taken up) per nm²", "energy_of_the_change_from_the_bare_film_eV": {"for": "each (H2O taken up)", "r²SCAN+rVV10": -2.173, "r²SCAN": -1.982, "PBEsol": -1.955, "LDA": -2.506, "one-shot HSE06": -1.784, "HSE06": -1.784, "methods_agree_on_the_sign": "yes"}}, "r²SCAN+rVV10_stress": {"about": "The film's stress beyond its crystal's, as the mean of its two faces. It's positive where a face would shrink, and x is along the cell's first axis.", "surface_stress_N_per_m": {"xx": 0.23, "yy": 2.26, "xy": -0.53}}, "levels_eV": {"the_top's_vacuum_over_the_bottom's": {"r²SCAN+rVV10": -0.03, "r²SCAN": -0.03, "PBEsol": -0.03, "LDA": -0.03, "HSE06": -0.04}, "about_the_edges": "Against the vacuum beside each face. The film's own edges are its last filled and first empty levels, wherever in the film they lie. The crystal's edges are those of the bulk, placed by the mean potential at the middle layers' cations, so they leave out surface states and confinement.", "the_film's_own_edges": {"r²SCAN+rVV10": {"top": {"ionisation_energy": 6.84, "electron_affinity": 2.23}, "bottom": {"ionisation_energy": 6.87, "electron_affinity": 2.26}, "gap": 4.61}, "one-shot HSE06": {"top": {"ionisation_energy": 7.61, "electron_affinity": 1.76}, "bottom": {"ionisation_energy": 7.64, "electron_affinity": 1.79}, "gap": 5.85}, "HSE06": {"top": {"ionisation_energy": 7.57, "electron_affinity": 1.86}, "bottom": {"ionisation_energy": 7.61, "electron_affinity": 1.9}, "gap": 5.71}}, "the_crystal's_edges": {"r²SCAN+rVV10": {"top": {"ionisation_energy": 7.3, "electron_affinity": 2.14}, "bottom": {"ionisation_energy": 7.33, "electron_affinity": 2.16}, "gap": 5.17}, "one-shot HSE06": {"top": {"ionisation_energy": 8.02, "electron_affinity": 1.67}, "bottom": {"ionisation_energy": 8.04, "electron_affinity": 1.7}, "gap": 6.34}, "HSE06": {"top": {"ionisation_energy": 8.04, "electron_affinity": 1.79}, "bottom": {"ionisation_energy": 8.07, "electron_affinity": 1.83}, "gap": 6.24}}, "change_in_the_crystal's_ionisation_energy_from_the_bare_film_as_the_faces'_mean": {"r²SCAN+rVV10": -0.98, "one-shot HSE06": -0.98, "HSE06": -0.99, "methods_agree_on_the_sign": "yes"}}, "r²SCAN+rVV10_structure": {"about": "Coordinations are Hoppe's effective ones, with their weighted bond lengths. An anion's charge is Bader's, with its hydrogens'. A face's anions are those down to 1.2 Å under its outer layer of cations.", "space_group_within_0.05_A": "P1", "its_cut_leaves_two_like_faces": true, "the_crystal": {"coordination": 6.8, "bond_A": 2.143, "bader_charge_e": 2.67, "anions": ["8 O on 4 cations at 2.21 Å, -1.33 e"]}, "layers_of_cations_from_the_top": {"coordination": [6.2, 6.9, 6.6, 6.6, 7.1, 6.2], "bond_A": [2.11, 2.151, 2.134, 2.138, 2.162, 2.115], "bader_charge_e": [2.64, 2.67, 2.66, 2.66, 2.67, 2.64]}, "spacings_between_them_A": [2.559, 2.519, 2.535, 2.519, 2.58], "their_changes_from_the_crystal's_percent": [1.5, -0.1, 0.5, -0.1, 2.3], "each_face's_anions_and_any_foreign_ones_inside": {"top": ["1 O on 2 cations at 2.01 Å, -1.26 e", "1 O on 3 cations at 2.12 Å, -1.34 e", "2 OH on 2 cations at 2.17 Å, -0.68 e"], "bottom": ["1 O on 2 cations at 2.00 Å, -1.25 e", "1 O on 3 cations at 2.16 Å, -1.36 e", "2 OH on 2 cations at 2.17 Å, -0.68 e"]}, "cell_A": [[5.042, 0.0, 0.0], [0.0, 5.157, 0.0], [0.0, 0.0, 30.3]], "fractional_positions": {"H": "0.5556 0.9955 0.7691; 0.8845 0.4942 0.7540; 0.9255 0.0669 0.2483; 0.4156 0.3867 0.2309", "O": "0.6363 0.8880 0.7471; 0.1491 0.7506 0.7461; 0.7575 0.3615 0.7443; 0.2036 0.3134 0.6844; 0.7348 0.7253 0.6697; 0.2288 0.8108 0.6637; 0.7309 0.2195 0.6606; 0.2329 0.2039 0.5916; 0.7583 0.7824 0.5839; 0.2534 0.6934 0.5836; 0.7507 0.2925 0.5814; 0.2483 0.2895 0.5038; 0.2529 0.7986 0.5025; 0.7500 0.1851 0.5015; 0.7431 0.6961 0.4972; 0.7504 0.2900 0.4214; 0.2346 0.7104 0.4212; 0.2554 0.2142 0.4172; 0.7179 0.7793 0.4089; 0.6781 0.1749 0.3448; 0.2064 0.7593 0.3400; 0.1987 0.2646 0.3326; 0.6739 0.6716 0.3133; 0.7906 0.1834 0.2604; 0.1830 0.7979 0.2564; 0.2987 0.2991 0.2509", "Hf": "0.4441 0.5845 0.7131; 0.9515 0.0147 0.7083; 0.9909 0.4939 0.6291; 0.5080 0.9855 0.6234; 0.0089 0.0041 0.5446; 0.5063 0.5026 0.5416; 0.0074 0.4866 0.4611; 0.5041 0.9858 0.4577; 0.9901 0.0140 0.3786; 0.4853 0.4916 0.3740; 0.4466 0.0075 0.2935; 0.0159 0.5137 0.2889"}}, "notes_on_the_results": {"doubts": ["Any faces with which it leaves its phase are passed over, so its faces needn't be those that it has at other thicknesses.", "No barrier towards the lower film was calculated, so this one may only rest on a shoulder on the way there.", "The bare film keeps this phase only while its symmetry is held, and the ending's energy counts from that held film."]}, "run_times": ["a crystal's r²SCAN+rVV10 relaxation in VASP, with steps from PET-MAD, 6 runs (12 atoms): 264 to 519 s each on 8 vCPUs (AMD EPYC).", "a search of the faces with the learned potential PET-MAD, 5 runs (36 to 42 atoms): 249 to 581 s each on 16 vCPUs (AMD EPYC, Intel Xeon).", "a film's r²SCAN+rVV10 relaxation in VASP, with steps from PET-MAD, 20 runs (36 to 42 atoms): 452 to 2,300 s each on 16 vCPUs (AMD EPYC, Intel Xeon).", "relaxations with the learned potential PET-MAD, 7 runs (36 to 42 atoms): 34 to 121 s each on 8 vCPUs (AMD EPYC, Intel Xeon).", "a film's single points in VASP, in r²SCAN+rVV10, r²SCAN, PBEsol and the LDA, with Bader's charges by critic2, 2 runs (36 to 42 atoms): 549 to 556 s each on 16 vCPUs (AMD EPYC).", "a film's one-shot HSE06 single point in VASP, after one in r²SCAN+rVV10, 2 runs (36 to 42 atoms): 351 to 565 s each on 16 vCPUs (AMD EPYC).", "a film's HSE06 single point in VASP, after one in r²SCAN+rVV10, 2 runs (36 to 42 atoms): 1,329 to 2,326 s each on 32 vCPUs (AMD EPYC).", "a crystal's single points in VASP, in r²SCAN+rVV10, r²SCAN, PBEsol and the LDA, with Bader's charges by critic2, 2 runs (12 atoms): 212 to 288 s each on 8 vCPUs (AMD EPYC).", "a crystal's one-shot HSE06 single point in VASP, after one in r²SCAN+rVV10, 3 runs (12 atoms): 132 to 157 s each on 8 vCPUs (AMD EPYC).", "a crystal's HSE06 single point in VASP, after one in r²SCAN+rVV10 (12 atoms): 391 s on 16 vCPUs (Intel Xeon).", "a crystal's HSE06 single point in VASP, after one in r²SCAN+rVV10, 2 runs (12 atoms): 583 to 947 s each on 32 vCPUs (AMD EPYC).", "a crystal's r²SCAN+rVV10 relaxation in VASP, with steps from PET-MAD, 3 runs (12 to 24 atoms): 415 to 482 s each on 16 vCPUs (AMD EPYC).", "a crystal's single points in VASP, in r²SCAN+rVV10, r²SCAN, PBEsol and the LDA, with Bader's charges by critic2 (12 atoms): 176 s on 16 vCPUs (AMD EPYC).", "a molecule's r²SCAN+rVV10 relaxation in VASP, and its single points in the other functionals (3 atoms): 457 s on 16 vCPUs (AMD EPYC)."]}